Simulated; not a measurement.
{"formula": "RbAgPb2Br6", "space_group": "R3", "property": "spin–orbit splittings at the band edges", "method": {"name": "r²SCAN with spin–orbit coupling", "program": "dft", "known_error": "In our tests on 11 semiconductors with no atom heavier than tellurium, r²SCAN's split-off energies were typically 5% under the measured ones (in Carrier and Wei, arXiv:cond-mat/0403409), while its gaps are usually too narrow, and its spin splittings have had only one test against measurement (Sakano et al., arXiv:1205.3005)."}, "notes": ["The bands, and so the gap, were made self-consistent with spin–orbit coupling, with no atom moved.", "Coordinates of k are in the reciprocal axes of the conventional cell.", "The remaining notes are on the crystal's structure and ground state.", "r²SCAN+rVV10 puts Cu's and Ag's filled d levels too high, so such a compound's gap is typically 1 to 2 eV too narrow, and can close.", "With spin–orbit coupling a gap in r²SCAN+rVV10 is usually too narrow, so it needn't be nearer the real one than the gap without."], "caution": "Some of these results are doubtful; see the notes after them.", "values": {"r²SCAN_gap_without_the_coupling_eV": 2.99, "r²SCAN_gap_with_the_coupling_eV": 2.0, "valence_top_at": "near k = (0.02, 0.02, 0)", "conduction_bottom_at": "near k = (0, 0, 0.34)", "valence_spin_splitting_meV": 21, "valence_spin_splitting_coefficient_α_eV_Å": 0.32, "conduction_spin_splitting_meV": 310, "conduction_spin_splitting_coefficient_α_eV_Å": 1.6}, "structure": {"cell": {"a": 7.709, "c": 20.451}, "sites": [["Rb", "3a", 0, 0, 0], ["Ag", "3a", 0, 0, 0.4802], ["Pb", "3a", 0, 0, 0.2814], ["Pb", "3a", 0, 0, 0.7948], ["Br", "9b", 0.013, 0.332, 0.5468], ["Br", "9b", 0.0223, 0.607, 0.05]], "relaxed_in": "r²SCAN+rVV10", "starting_structure": "a calculated one from the Alexandria database"}, "ground_state": {"method": "r²SCAN+rVV10", "program": "dft", "energy_above_hull_meV_per_atom": 76, "magnetic_order": "none"}, "notes_on_the_results": {"notes": ["r²SCAN's gap with the coupling, 2.00 eV, is well under HSE06's, 3.34, which can make the spin splittings many times too large.", "Without the coupling, neither edge is a threefold level that lies clear of the other bands, so no split-off energy is given.", "Spins at the valence edge: the band's two branches lie 21 meV apart. The edge lies 0.034 Å⁻¹ from Γ, where time reversal makes them meet, and 5.8 meV higher than the band there. Near Γ they part by 2αk, with a linear coefficient α of 0.32 eV Å across [0 0 1] and next to nothing along it. The spins mix Rashba's pattern with a radial one. Their component along any one axis makes up at most 50% of their squared length, with each direction of k weighted by its splitting squared. Rashba's pattern makes up 45% of the spins' squared length, with the same weights.", "Spins at the conduction edge: the band's two branches lie 307 meV apart. The edge lies 0.106 Å⁻¹ from Γ, where time reversal makes them meet, and 81 meV lower than the band there. Near Γ they part by 2αk, with a linear coefficient α of 1.55 eV Å along [0 0 1] and 1.00 across it. The spins mix Rashba's pattern with a radial one. Their component along any one axis makes up at most 64% of their squared length, with each direction of k weighted by its splitting squared. But the spin–orbit field that splits the branches keeps less to one axis than the spins do, since they follow it more fully along some axes than along others. The field's share, which is the largest α² over the sum of α² along α's three principal axes, is 54%, and counts as the overall share. Rashba's pattern makes up 30% of the spins' squared length, with the same weights."]}, "run_times": {"this_property": ["r²SCAN single point, 2 runs (10 atoms): 4 s (3×3×3 k-mesh) and 7 s (5×5×5 k-mesh) on 4 vCPUs (AMD EPYC).", "r²SCAN single point with band energies, 6 runs (10 atoms, 3×3×3 k-mesh): from 5 s (bands at 8 k-points) to 10 s (bands at 42 k-points) on 4 vCPUs (AMD EPYC), summing to 48 s.", "r²SCAN+SOC single point with band energies (10 atoms, 3×3×3 k-mesh, with a search for the band edges over many further k-points): 42 s on 16 vCPUs (Intel Xeon).", "Together these used 15 vCPU-minutes."]}}